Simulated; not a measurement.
{"material": "amorphous In₄₀Ga₃₃Zn₂₇ oxide", "nominal_atomic_percent": {"Ga": 13.95, "In": 16.91, "O": 57.72, "Zn": 11.42}, "how_its_cells_were_made": "The learned potential PET-MAD-S 1.6 cooled 6 melts of about 97 atoms (starting temperature 3100 to 3500 K) at 67 to 76 K/ps, with its pressure corrected to DFT's, to 45% of their starting temperature, and then to 300 K in a few ps. VASP, in r²SCAN+rVV10 without spin, then relaxed each glass's atoms and volume at 0 K. Springs kept the hot anions from pairing. So fast a quench leaves more disorder than a real glass has, and the composition may really crystallise or unmix.", "cell": "Number 2 of 5. One cell's values scatter about the glass's.", "atoms_in_the_cell": {"Ga": 13, "In": 17, "O": 56, "Zn": 11}, "structure": {"method": "A learned potential's quench, last relaxed in r²SCAN+rVV10 by our DFT code.", "cubic_cell_side_angstrom": 10.855, "positions_angstrom": {"Ga": [[0.9, 6.89, 10.67], [6.83, 10.34, 7.98], [0.89, 9.5, 9.15], [8.53, 6.3, 5.96], [1.37, 1.89, 8.82], [6.94, 7.35, 1.29], [2.78, 5.87, 5.05], [2.29, 2.79, 5.64], [9.73, 9.26, 6.95], [4.87, 2.4, 8.74], [3.73, 10.59, 8.61], [7.89, 3.84, 8.88], [9.64, 6.03, 2.1]], "In": [[2.24, 8.06, 2.84], [3.44, 5.45, 9.34], [5.21, 7.79, 5.84], [6.69, 7.16, 8.75], [5.5, 4.31, 6.46], [1.79, 9.25, 5.8], [4.37, 5.6, 1.8], [9.89, 8.48, 3.65], [8.46, 0.59, 2.19], [5.14, 9.51, 3.1], [8.56, 3.5, 3.83], [8.91, 9.29, 10.31], [6.12, 0.47, 0.08], [6.84, 3.61, 1.12], [10.69, 0.87, 4.54], [3.95, 8.53, 0.08], [0.53, 1.31, 1.0]], "O": [[5.41, 2.39, 10.6], [6.82, 6.22, 6.59], [4.14, 2.76, 5.63], [10.82, 10.45, 6.12], [9.14, 2.72, 8.03], [4.13, 3.98, 8.14], [7.92, 5.58, 9.2], [9.64, 0.15, 0.5], [5.19, 7.79, 1.75], [4.79, 0.58, 4.03], [9.09, 8.09, 5.6], [0.2, 6.79, 3.09], [3.32, 4.59, 0.33], [3.13, 1.49, 9.19], [1.88, 1.32, 4.59], [1.27, 2.76, 7.22], [5.27, 0.73, 7.81], [5.88, 8.77, 7.55], [3.19, 6.25, 3.33], [6.47, 8.55, 4.37], [2.63, 9.31, 9.43], [0.48, 8.52, 7.64], [10.48, 5.79, 0.45], [3.62, 8.67, 4.7], [1.47, 7.03, 5.68], [8.96, 4.33, 1.94], [10.07, 5.51, 6.74], [2.37, 7.31, 0.84], [6.71, 10.35, 1.76], [2.46, 1.51, 1.5], [4.97, 10.04, 9.94], [0.93, 9.44, 3.75], [8.27, 2.99, 10.52], [6.84, 3.29, 5.13], [7.75, 0.16, 6.51], [1.52, 6.14, 9.1], [10.23, 1.74, 2.67], [4.23, 5.96, 6.12], [9.6, 2.52, 5.33], [4.93, 3.54, 2.33], [7.26, 8.15, 10.55], [8.51, 8.96, 8.25], [8.6, 7.59, 2.13], [3.05, 10.49, 6.88], [6.42, 5.59, 1.22], [0.28, 0.38, 9.04], [3.34, 9.73, 2.02], [6.53, 3.07, 7.9], [1.64, 4.4, 4.99], [9.0, 5.53, 4.32], [7.28, 2.21, 2.65], [9.0, 10.36, 3.85], [7.65, 0.21, 9.52], [0.36, 2.68, 10.26], [0.0, 8.53, 10.45], [4.76, 6.97, 9.64]], "Zn": [[5.5, 2.43, 3.84], [2.93, 0.56, 3.11], [9.94, 4.01, 0.12], [7.59, 9.83, 5.09], [3.68, 2.8, 0.89], [0.12, 5.64, 4.77], [4.33, 0.73, 5.92], [9.33, 1.38, 9.5], [0.67, 6.59, 7.47], [10.41, 3.57, 6.84], [7.86, 2.1, 6.5]]}}, "density": {"method": "The volume that VASP's r²SCAN+rVV10 gave after the learned potential's quench.", "known_error": "It was 4% from the measured density (root mean square) in 45 oxide glasses and dense films.", "g_per_cm3": 5.81}, "thermal_conductivity": {"method": "Calculated by the harmonic theory of Allen and Feldman, in r²SCAN+rVV10 without spin, by our plane-wave PAW DFT code. That relaxed the cell's atoms again at its volume, to 0.003 eV/Å, and found its force constants by perturbation theory, at 500 eV and Γ. They were interpolated to 4×4×4 wavevectors, with the long-ranged forces of the Born charges. A mode's diffusivity sums its couplings to the others by the heat flux, and we gave that sum's delta function a Gaussian's standard deviation of 1 meV, which is four spacings of the lower half of the modes. The modes have Bose–Einstein statistics, and the structure is frozen at every temperature. Anharmonicity, the long free paths of sound waves, any electrons' heat and a film's interfaces are left out.", "known_error": "It usually reads low, and it failed its check on films. For about 55 bulk oxide glasses at room temperature, it gave a median 0.8 of the measured value, and 0.65 to 1.1 for eight in ten. About a quarter of those were measured as diffusivities, which we multiplied by our own heat capacities. For 19 oxide and nitride films the median was 0.8 too, but that range was 0.5 to 1.6, and it predicted the changes between one laboratory's films no better than assuming none. In–Zn and In–Ga–Zn oxides read 0.45 to 0.75, and no oxide of Hf or Zr could be checked. Other temperatures are nearly unchecked, and the cold values can be much lower still, as Si₃N₄'s was at 100 K.", "at_300_k_w_per_m_k": 0.704, "along_x_y_and_z_at_300_k_w_per_m_k": [0.707, 0.692, 0.715], "by_temperature_w_per_m_k": {"100 K": 0.416, "150 K": 0.535, "200 K": 0.613, "250 K": 0.667, "300 K": 0.704, "400 K": 0.75, "500 K": 0.774, "600 K": 0.789}}, "dielectric_response": {"method": "Perturbation theory in r²SCAN+rVV10 by our DFT code, on a shifted 2×2×2 mesh, with the ions' part from the harmonic modes at Γ. One soft mode can dominate that part in a cell.", "known_error": "These weren't themselves checked against measurements. In 356 oxide cells both constants were a median 2% above those of a method in VASP, whose static constant erred by about 25% against measured oxides. That one was 1.6 to 1.8 times too high for five of nine films with much La or Zr, and only 0.4 to 0.6 of the four highest measured constants, those of Nb₂O₅, SrTa₂O₆, LaLuO₃ and a bismuth borate.", "electronic_dielectric_constant": 4.0, "static_dielectric_constant": 12.3, "mean_born_charges_e": {"Ga": 2.89, "In": 3.14, "O": -2.04, "Zn": 2.14}}, "notes_on_the_results": {"remarks": ["One melt gave no relaxation. The relaxation stalled."]}, "run_times": ["r²SCAN+rVV10 relaxation, perturbation theory with a field and Allen–Feldman sums in our DFT code (97 atoms): 622 s on 16 vCPUs (AMD EPYC)."]}